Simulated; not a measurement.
{"formula": "Sr2Au4GaSn3", "space_group": "P-4m2", "property": "Bader charges", "method": {"name": "r²SCAN, with Bader's analysis of the density", "program": "our DFT code", "known_error": "In our tests on over 100 crystals, our DFT code's and VASP's mean charges of an element differed by 0.01 e in the median, and by about 0.3 e at most, in perchlorates, where our DFT code's match a calculation with all the electrons."}, "notes": ["Sites are numbered by element in the order of the structure's list, and are given only where an element's atoms differ by 0.05 e or more.", "A Bader charge is not an oxidation state: in a salt it's usually smaller, and in an alloy it also counts how the atoms share the space.", "Our own script averages the atoms' charges, and gives any maximum of the density on a bond between two like atoms of a non-metal or metalloid to those atoms.", "Electrons between the atoms, as in an electride, count as an atom's unless the density has a maximum there.", "The values leave out spin–orbit coupling."], "values": {"mean_charges_e": {"Sr": 1.45, "Au": -1.03, "Ga": 0.29, "Sn": 0.32}, "charges_of_unlike_sites_e": {"Au1": -0.85, "Au2": -0.85, "Au3": -1.21, "Sn1": 0.38, "Sn2": 0.29}, "mean_basin_volumes_Å3": {"Sr": 20.1, "Au": 27.9, "Ga": 19.1, "Sn": 23.7}}, "structure": {"cell": {"a": 4.65, "c": 11.182}, "sites": [["Sr", "2g", 0, 0.5, 0.2471], ["Au", "1a", 0, 0, 0], ["Au", "1b", 0.5, 0.5, 0], ["Au", "2g", 0, 0.5, 0.6263], ["Ga", "1c", 0.5, 0.5, 0.5], ["Sn", "1d", 0, 0, 0.5], ["Sn", "2g", 0, 0.5, 0.8669]], "relaxed_in": "r²SCAN", "starting_structure": "a calculated one from the Alexandria database"}, "ground_state": {"method": "r²SCAN", "program": "our DFT code", "energy_above_hull_meV_per_atom": 9, "magnetic_order": "none"}, "run_times": {"this_property": ["Our DFT code, r²SCAN single point with Bader charges (10 atoms, 384 k-points): 47 s on 4 vCPUs (AMD EPYC)."]}}